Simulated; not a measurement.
{"formula": "Li8TaNb7O24", "space_group": "R3", "property": "large polarons", "method": {"name": "r²SCAN, by Fröhlich's model and Feynman's solution of it, from the band masses, the Born charges and the vibrations at Γ", "program": "dft", "known_error": "In our tests on six simple semiconductors and halides, the electrons' coupling lay within 20% of the value that follows from measurements in five (listed by Devreese, arXiv:cond-mat/0004497) and was half of it in CuCl (whose measured phonon we took from memory), and holes, edges of d or f bands and compounds of Pb, Bi or Po weren't tested."}, "notes": ["Spin–orbit coupling is left out. Where an edge is made of the levels of Ta, other than s levels, it can change that carrier's mass severalfold, and the other values change with the mass.", "Masses are in electron masses, at the polar phonons' energy from each band edge, and α is the Fröhlich coupling. The model leaves out short-range forces, which can trap a carrier whatever its α.", "The remaining notes are on the crystal's structure and ground state.", "In a wide-gap oxide of Ti, V, Nb, Ta, Mo or W, the gap in r²SCAN is typically 0 to 15% below the measured edge of absorption, by our tests."], "structure": {"cell": {"a": 10.274, "c": 13.874}, "sites": [["Li", "3a", 0, 0, 0], ["Li", "3a", 0, 0, 0.4978], ["Li", "9b", 0.0001, 0.4999, 0.4984], ["Li", "9b", 0.1666, 0.8326, 0.3323], ["Ta", "3a", 0, 0, 0.7836], ["Nb", "3a", 0, 0, 0.2802], ["Nb", "9b", 0.0021, 0.5017, 0.281], ["Nb", "9b", 0.1666, 0.8334, 0.1135], ["O", "9b", 0.0222, 0.1717, 0.2171], ["O", "9b", 0.022, 0.3508, 0.7168], ["O", "9b", 0.0225, 0.6721, 0.2174], ["O", "9b", 0.0237, 0.8515, 0.7173], ["O", "9b", 0.1494, 0.4777, 0.217], ["O", "9b", 0.1497, 0.6719, 0.7173], ["O", "9b", 0.1616, 0.0185, 0.8834], ["O", "9b", 0.1615, 0.1445, 0.3839]], "relaxed_in": "r²SCAN", "starting_structure": "an ordered model of a disordered alloy, made by putting other elements into a structure from the Materials Project or the Crystallography Open Database and relaxing it with the learned potential PET-OMat"}, "values": {"electron_frohlich_coupling": 4.05, "electron_polaron_binding_meV": 363, "electron_polaron_mass_m_e": 8.4, "hole_frohlich_coupling": 4.35, "hole_polaron_binding_meV": 392, "hole_polaron_mass_m_e": null, "mean_longitudinal_polar_phonon_meV": 85}, "ground_state": {"method": "r²SCAN", "program": "dft", "energy_above_hull_meV_per_atom": 0, "magnetic_order": "none"}, "notes_on_the_results": {"notes": ["ε∞ is 4.88 and ε₀ is 35.0, and 1/ε∞ − 1/ε₀, as a mean over directions, is 0.176. The longitudinal polar modes that screen most lie between 52 and 107 meV.", "Electrons: the conductivity mass is 2.9, and α uses ⟨√m⟩² = 3.2. Summed over the polar modes, α is 4.05, and with a mean phonon of 85 meV the length √(ħ/2mω) is 3.8 Å. The polaron is bound by 363 meV, and its mass is 8.4. By direction and band, the masses run from about 1.5 to 7.0 or more, so one mass stands for them only roughly. So heavy a carrier, with so short a length, may really be a small polaron, which this model doesn't describe.", "Holes: the conductivity mass is 6.0, and α uses ⟨√m⟩² = 3.6, over 2 bands. Summed over the polar modes, α is 4.35, and with a mean phonon of 85 meV the length √(ħ/2mω) is 3.5 Å. The polaron is bound by 392 meV, and its mass is 18. The bands' mixing, which is left out, would make the polaron heavier. By direction and band, the masses run from about 1.7 to 6.8 or more, so one mass stands for them only roughly. So heavy a carrier, with so short a length, may really be a small polaron, which this model doesn't describe. Many carriers would lie further from the edge than the band was followed, so the conductivity mass and the polaron's mass are rough. The band is no ellipsoid, and by a rough estimate its warping could change the polaron's mass by over a fifth. So the polaron's mass counts as no value.", "Each band within 0.12 eV of an edge is calculated out to 0.4 Å⁻¹ from it, and interpolated smoothly between the calculated directions. The conductivity mass is from the carriers' mean squared speed in those bands, by Boltzmann's weights. Their kT is set to two fifths of the phonons' energy, so that a parabolic band's current would be carried at that energy.", "For the coupling and the range of masses, a band is taken as a parabola in each direction, which understates α and the polaron's mass where it flattens further out. Where it doesn't reach the phonons' energy, the parabola is fitted where it comes nearest to that, and is rough. In the coupling, a split-off band counts by its Boltzmann factor at 300 K, or is left out if it's over 0.04 eV away and flat in some direction. A polaron's mass is the conductivity mass times the factor that Feynman's whole solution gives for the ellipsoid that best fits its band."]}, "run_times": {"this_property": ["r²SCAN DFPT Γ-point phonons, permittivity and Born charges with their ground state (40 atoms, 3×3×3 k-mesh, 3×3×3 k-mesh for the density and further k-points of its own for the field's response): 2.0 min on 16 vCPUs (AMD EPYC).", "r²SCAN single point with band energies, 2 runs (40 atoms, 3×3×3 k-mesh): 73 s (bands at 134 k-points) and 2.1 min (bands at 392 k-points) on 16 vCPUs (AMD EPYC).", "r²SCAN single point with band energies (40 atoms, 3×3×3 k-mesh, bands at 1 k-point): 18 s on 4 vCPUs (AMD EPYC).", "Together these used 87 vCPU-minutes."]}}